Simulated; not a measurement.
{"material": "amorphous Ta₆₀Hf₄₀ oxide", "family": "amorphous high-κ oxides", "design": {"base": "Ta", "second": "Hf", "second_percent": 40, "third": null, "third_percent": 0, "fourth": null, "fourth_percent": 0, "nitrogen": 0}, "nominal_atomic_percent": {"Hf": 12.12, "O": 69.7, "Ta": 18.18}, "method": "One cell of this glass, which learned potentials quenched from the melt and DFT then relaxed. One cell's values scatter about the glass's. Springs kept the hot anions from pairing. So fast a quench leaves more disorder than a real glass has, and the composition may really crystallise or unmix. VASP then calculated the cells in r²SCAN+rVV10 at one k-point, without spin. A cell counts as relaxed if no force is over 0.15 eV/Å. A learned potential proposes how the ions follow a strain or a field, and directions in which it slides are pinned. That can leave one cell's modulus a fifth too high. The moduli are Voigt's averages, an upper bound. Neighbours are counted within 1.32 times the cation's usual distance to its three nearest anions, and their means are over the cations. The mean bond length averages each kind of bond's median. The formation energy is from the elements' crystals and molecules, whose runs had their own cutoff and k-meshes, with no correction. The electrons' responses are plain r²SCAN's. The spectrum is of independent electrons on a finer mesh, with the empty bands raised by HSE06's shift. Tauc's line is fitted where α is 30,000 to 200,000 per cm, and no gap is given where it ends well below the cells' lowest transitions. The index is at 633 nm, from ε∞ in a finite field, with that spectrum's dispersion.", "check_against_measurements": {"summary": "Against measurements on dense films and bulk glasses of oxides and oxynitrides, this method's mean error, and its root-mean-square error in a change, were: density 1% low and 5% (45 cases); Young's modulus 18% low and 21% (29 cases); index 1% high and 3% (34 cases); dielectric constant κ 3% low and 37% (76 cases); Tauc gap 13% low and 23% (31 cases, and 1 with no value). Over amorphous materials of all sorts, they were 1% high and 2% for 50 bond lengths, and 1% high and 13% for 53 coordination numbers. No formation energy or thermal conductivity was compared.", "properties": {"density": {"bar": "met", "least_change_taken_as_resolved": "12%"}, "Young's modulus": {"bar": "missed, with an error in a change of 21% (23% among films), against a bar of 11% and 64% for predicting no change", "least_change_taken_as_resolved": "26%"}, "refractive index": {"bar": "missed, with an error in a change of 4.1% among films, against a bar of 3.5% and 19% for predicting no change", "least_change_taken_as_resolved": "7%"}, "dielectric constant κ": {"bar": "missed, with an error in a change of 37% (45% among films), against a bar of 15% and 90% for predicting no change", "least_change_taken_as_resolved": "57%"}, "Tauc gap": {"bar": "missed, with an error in a change of 23%, against a bar of 9% and 39% for predicting no change", "least_change_taken_as_resolved": "26%"}, "mean bond length": {"bar": "missed, with an error in a change of 2.7% among films, against a bar of 2% and 22% for predicting no change", "least_change_taken_as_resolved": "4%"}, "mean coordination number": {"bar": "missed, with an error in a change of 13% (15% among films), against a bar of 10% and 69% for predicting no change", "least_change_taken_as_resolved": "17%"}}}, "atoms_in_the_cell": {"Hf": 12, "O": 69, "Ta": 18}, "density_g_per_cm3": 8.227, "youngs_modulus_gpa": 122.692, "mean_coordination": 5.967, "mean_bond_length_angstrom": 2.03, "formation_energy_ev_per_atom": -3.277, "bulk_modulus_gpa": 92.821, "shear_modulus_gpa": 47.938, "failures": [], "structure_from_the_learned_potential": {"cubic_cell_side_angstrom": 10.979, "positions_angstrom": {"Hf": [[3.592, 2.599, 7.433], [2.118, 4.938, 10.241], [8.441, 4.799, 4.022], [9.341, 8.465, 4.958], [6.751, 6.577, 9.459], [9.988, 7.339, 10.189], [3.414, 10.492, 9.926], [9.601, 1.072, 2.706], [8.521, 9.604, 8.127], [6.634, 0.891, 5.317], [4.924, 3.171, 10.484], [10.386, 4.139, 0.785]], "O": [[10.812, 1.908, 6.65], [1.437, 7.983, 6.567], [2.433, 2.712, 5.816], [6.167, 6.906, 0.434], [2.183, 6.243, 8.686], [2.536, 1.65, 3.19], [0.322, 5.949, 10.757], [7.936, 8.316, 6.527], [9.038, 7.596, 1.025], [4.366, 1.366, 9.175], [0.878, 10.585, 5.516], [0.734, 4.249, 7.337], [6.814, 6.024, 2.708], [5.521, 10.507, 10.184], [8.041, 8.098, 9.384], [6.947, 4.337, 5.235], [6.107, 1.581, 0.539], [0.567, 3.549, 10.0], [0.302, 10.91, 2.143], [3.419, 3.732, 9.19], [8.49, 1.46, 4.675], [9.86, 3.869, 4.996], [8.625, 5.676, 10.025], [9.171, 10.869, 0.809], [10.177, 9.369, 9.601], [8.704, 3.27, 10.962], [9.571, 10.331, 4.154], [10.621, 0.885, 9.657], [1.919, 1.774, 8.239], [0.173, 8.026, 4.066], [4.063, 7.357, 2.154], [2.395, 9.653, 2.597], [1.547, 6.694, 2.334], [6.267, 9.819, 7.784], [5.931, 6.853, 5.27], [3.885, 5.322, 0.244], [3.6, 2.625, 0.945], [6.205, 9.995, 5.059], [3.31, 8.733, 10.873], [6.673, 9.357, 1.271], [9.411, 6.426, 4.703], [6.688, 2.423, 9.03], [10.403, 6.87, 8.163], [0.646, 8.64, 0.516], [3.13, 10.559, 4.842], [1.53, 4.251, 1.173], [5.67, 2.016, 3.887], [5.854, 3.936, 1.337], [2.826, 10.166, 8.073], [8.075, 0.47, 6.92], [0.083, 1.5, 4.236], [7.508, 0.728, 2.294], [7.824, 0.082, 9.553], [5.703, 7.058, 7.795], [8.152, 3.228, 2.727], [7.93, 8.368, 3.546], [9.357, 3.16, 8.282], [1.01, 5.643, 5.406], [7.442, 5.193, 7.799], [6.147, 4.664, 9.863], [1.247, 4.049, 3.676], [9.992, 5.31, 2.465], [1.812, 0.1, 10.86], [9.945, 9.749, 6.687], [4.05, 8.596, 6.229], [5.34, 1.372, 6.848], [10.555, 2.442, 1.694], [3.966, 4.646, 2.956], [4.597, 4.309, 6.857]], "Ta": [[7.457, 7.71, 1.894], [0.3, 6.21, 3.67], [2.389, 8.236, 1.485], [5.94, 8.496, 6.235], [6.121, 0.618, 8.575], [0.687, 3.477, 5.476], [9.874, 0.494, 5.734], [5.005, 5.799, 1.736], [0.181, 2.313, 8.617], [6.052, 5.374, 6.518], [2.436, 9.569, 6.347], [7.195, 10.92, 0.449], [1.612, 0.145, 3.723], [0.932, 6.273, 7.337], [6.534, 2.451, 2.31], [0.016, 10.466, 0.078], [2.658, 3.404, 2.405], [8.03, 3.861, 9.33]]}}, "structure_relaxed_by_dft": {"cubic_cell_side_angstrom": 10.949, "positions_angstrom": {"Hf": [[3.58, 2.578, 7.403], [2.116, 4.928, 10.209], [8.405, 4.8, 4.004], [9.358, 8.434, 4.963], [6.722, 6.574, 9.44], [9.96, 7.327, 10.166], [3.406, 10.465, 9.909], [9.559, 1.067, 2.696], [8.506, 9.575, 8.115], [6.604, 0.908, 5.292], [4.924, 3.151, 10.437], [10.357, 4.128, 0.775]], "O": [[10.792, 1.899, 6.623], [1.403, 7.957, 6.537], [2.435, 2.696, 5.778], [6.169, 6.876, 0.457], [2.177, 6.236, 8.661], [2.528, 1.64, 3.156], [0.317, 5.93, 10.727], [7.915, 8.295, 6.515], [9.033, 7.587, 1.04], [4.349, 1.351, 9.151], [0.863, 10.555, 5.496], [0.719, 4.228, 7.328], [6.829, 5.978, 2.718], [5.512, 10.477, 10.182], [7.996, 8.102, 9.385], [6.935, 4.303, 5.237], [6.1, 1.586, 0.529], [0.566, 3.535, 9.977], [0.292, 10.87, 2.131], [3.407, 3.712, 9.167], [8.462, 1.462, 4.653], [9.841, 3.862, 4.961], [8.591, 5.683, 10.002], [9.133, 10.83, 0.811], [10.149, 9.344, 9.565], [8.667, 3.278, 10.925], [9.551, 10.297, 4.138], [10.578, 0.878, 9.63], [1.91, 1.77, 8.219], [0.195, 8.003, 4.039], [4.085, 7.357, 2.194], [2.392, 9.611, 2.608], [1.552, 6.653, 2.304], [6.216, 9.786, 7.756], [5.913, 6.827, 5.232], [3.856, 5.348, 0.258], [3.617, 2.62, 0.939], [6.185, 9.982, 5.022], [3.318, 8.699, 10.84], [6.641, 9.323, 1.312], [9.414, 6.398, 4.72], [6.664, 2.424, 8.992], [10.342, 6.858, 8.137], [0.656, 8.622, 0.51], [3.127, 10.557, 4.843], [1.527, 4.229, 1.159], [5.636, 2.019, 3.875], [5.846, 3.945, 1.303], [2.814, 10.131, 8.061], [8.037, 0.464, 6.902], [0.081, 1.497, 4.214], [7.471, 0.73, 2.293], [7.802, 0.078, 9.521], [5.685, 7.046, 7.759], [8.133, 3.222, 2.721], [7.932, 8.324, 3.569], [9.325, 3.156, 8.234], [1.044, 5.607, 5.398], [7.433, 5.208, 7.777], [6.121, 4.661, 9.822], [1.236, 4.055, 3.649], [9.959, 5.295, 2.458], [1.814, 0.116, 10.837], [9.929, 9.72, 6.679], [4.033, 8.56, 6.197], [5.319, 1.377, 6.828], [10.525, 2.425, 1.673], [3.97, 4.628, 2.973], [4.569, 4.299, 6.841]], "Ta": [[7.449, 7.686, 1.909], [0.312, 6.167, 3.658], [2.411, 8.194, 1.49], [5.927, 8.481, 6.197], [6.11, 0.606, 8.548], [0.69, 3.468, 5.458], [9.839, 0.492, 5.72], [4.995, 5.779, 1.743], [0.167, 2.311, 8.592], [6.024, 5.368, 6.501], [2.424, 9.538, 6.332], [7.165, 10.875, 0.457], [1.601, 0.14, 3.712], [0.912, 6.256, 7.322], [6.504, 2.456, 2.297], [0.021, 10.439, 0.092], [2.657, 3.394, 2.397], [8.002, 3.865, 9.288]]}}, "run_times": ["melt and quench on the learned potential PET-MAD-S 1.6 (with VASP's single points, to correct its pressure), 6 runs (99 atoms): 3,918 to 11,930 s each on 4 vCPUs (AMD EPYC, Intel Xeon).", "r²SCAN+rVV10 relaxation in VASP, 6 runs (99 atoms): 407 to 1,734 s each on 16 vCPUs (AMD EPYC, Intel Xeon).", "r²SCAN response to a field in VASP, 4 runs (99 atoms): 986 to 2,959 s each on 16 vCPUs (AMD EPYC, Intel Xeon).", "r²SCAN+rVV10 force constants in VASP, 4 runs (99 atoms): 573 to 1,323 s each on 16 vCPUs (AMD EPYC, Intel Xeon).", "r²SCAN+rVV10 elastic constants in VASP, 5 runs (99 atoms): 855 to 2,000 s each on 16 vCPUs (AMD EPYC, Intel Xeon).", "HSE06 levels in VASP, 4 runs (99 atoms): 270 to 318 s each on 16 vCPUs (AMD EPYC).", "r²SCAN optical spectrum in VASP, 4 runs (99 atoms): 455 to 3,308 s each on 16 vCPUs (AMD EPYC, Intel Xeon).", "r²SCAN+rVV10 elastic constants in VASP, with no result: 1,733 s on 16 vCPUs (AMD EPYC)."]}